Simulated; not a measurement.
{"formula": "Mg4Au2Ga", "space_group": "R-3m", "property": "electric field gradients and quadrupole couplings", "method": {"name": "r²SCAN", "program": "dft", "known_error": "These runs use's own PAW data, which differ from the ground state's."}, "notes": ["The gradients are for atoms at rest. Vzz is the tensor's principal value of largest size. A coupling is the size of eQVzz/h, for the isotope's tabulated quadrupole moment Q (Stone, IAEA, INDC(NDS)-0833, 2021). A site's number counts its element's sites in the structure's order.", "Spin–orbit coupling is left out, which can move the gradients at and beside Au. In our tests it moved some heavy elements' by next to nothing, and Bi's in Bi₂Se₃ by over half."], "caution": "Some of these results are doubtful; see the notes after them.", "structure": {"cell": {"a": 4.579, "c": 22.456}, "sites": [["Mg", "6c", 0, 0, 0.1287], ["Mg", "6c", 0, 0, 0.38], ["Au", "6c", 0, 0, 0.25], ["Ga", "3a", 0, 0, 0]], "relaxed_in": "r²SCAN", "starting_structure": "a calculated one from the Alexandria database"}, "values": {"sites": {"Mg1": {"Vzz_1e21_V_per_m2": -0.84, "asymmetry": 0.0, "isotope": "25Mg", "quadrupole_coupling_size_MHz": 4.05, "highest_NQR_line_MHz": 1.21}, "Mg2": {"Vzz_1e21_V_per_m2": 0.89, "asymmetry": 0.0, "isotope": "25Mg", "quadrupole_coupling_size_MHz": 4.29, "highest_NQR_line_MHz": 1.29}, "Au": {"Vzz_1e21_V_per_m2": -0.74, "asymmetry": 0.0, "Vzz_axis": "along c (towards a neighbouring Mg)", "isotope": "197Au", "quadrupole_coupling_size_MHz": 9.82, "highest_NQR_line_MHz": 4.91}, "Ga": {"Vzz_1e21_V_per_m2": 1.29, "asymmetry": 0.0, "isotope": "69Ga", "quadrupole_coupling_size_MHz": 5.35, "highest_NQR_line_MHz": 2.68}}}, "ground_state": {"method": "r²SCAN", "program": "dft", "energy_above_hull_meV_per_atom": 34, "magnetic_order": "none"}, "notes_on_the_results": {"notes": ["By Löwdin's projections in the DFT code, Au's d orbitals hold 9.81 electrons, and dxy + dx²−y² − (dxz + dyz)/2 − dz² is 0.00, with z along the axis of Vzz. These counts move charge from anions to cations, so they compare only between sites with like neighbours, and to about 0.03 electron. A positive imbalance makes Vzz more positive, but uneven p orbitals, which aren't counted, often outweigh it.", "The gradient at Au is less sure than the known error says. Those of linear gold(I) were 11 to 38% too small, and those of square-planar gold(III) up to 1.9 mm/s off, most of all where the measured one is near zero.", "At Mg1, Mg2 and Ga, a coarser mesh of k-points may change the gradient by up to a quarter, or by 0.04 × 10²¹ V/m² where it is small."]}, "run_times": {"this_property": ["r²SCAN single point with electric field gradients (7 atoms, 2,916 k-points): 75 s on 4 vCPUs (Intel Xeon).", "r²SCAN single point with electric field gradients on a coarser k-mesh as a check (7 atoms, 1,372 k-points): 31 s on 4 vCPUs (Intel Xeon).", "r²SCAN single point (7 atoms, 864 k-points): 16 s on 4 vCPUs (AMD EPYC).", "Together these used 8.1 vCPU-minutes."]}}